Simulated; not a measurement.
{"formula": "Co2MnSn", "space_group": "Fm-3m", "property": "core-level shift in X-ray photoemission", "of": {"line": "Sn 3d", "reference": "white tin, in space group 141"}, "method": {"name": "r²SCAN without spin–orbit coupling, with a core electron lifted to the Fermi level on one atom in a supercell of 32 atoms, and the valence electrons relaxed (ΔSCF). Our own script subtracts the reference crystal's result", "program": "VASP 6.6.1", "known_error": "Our only tests on magnets were ten lines of Fe, Co, Ni, NiO, Co₃Sn₂S₂, CuBi₂O₄ and VN (to which r²SCAN gives moments), of which divalent Cu's lay 1.5 eV below the measured one, and the others from 0.7 below to 0.4 above, while in ionic oxides without moments most lines were about 1 eV too high."}, "notes": ["A positive shift is a higher binding energy than the reference's. The initial-state part is from the level's depth in the ground state, and the screening part is positive where the hole is screened less well than in the reference. Satellites, vibrations and surfaces are left out.", "The level's depth is from the crystal's own cell, and the screening part from two runs of the supercell with the same settings, with the hole and without. There the hole's atom is a species of its own, and the others may have softer PAW files.", "The reference was calculated at its measured structure.", "The remaining notes are on the crystal's structure and ground state.", "A non-collinear magnetic order, of which none was calculated, may be lower.", "r²SCAN can give a metal moments that are too large, or that the real one lacks, and can choose the wrong order."], "values": {"binding_energy_from_the_fermi_level_eV": 484.55, "binding_energy_shift_eV": -0.35, "initial_state_part_eV": -0.65, "screening_part_eV": 0.29, "counted_from": "the Fermi level", "reference_counted_from": "the Fermi level"}, "structure": {"cell": {"a": 5.951}, "sites": [["Co", "8c", 0.25, 0.25, 0.25], ["Mn", "4a", 0, 0, 0], ["Sn", "4b", 0.5, 0.5, 0.5]], "relaxed_in": "r²SCAN", "starting_structure": "a measured one from the Crystallography Open Database"}, "ground_state": {"method": "r²SCAN", "program": "our DFT code", "energy_above_hull_meV_per_atom": 0, "magnetic_order": "ferromagnetic"}, "notes_on_the_results": {"notes": ["The spins were started in the crystal's ferromagnetic order. The reference, white tin, is calculated with no moments allowed, so any shift includes what the moments themselves do."]}, "run_times": {"this_property": ["VASP, r²SCAN ground state with its core levels, 2 runs: 51 s (2 atoms, 4,320 k-points) and 88 s (4 atoms, 16×16×16 k-mesh, spin-polarised) on 16 vCPUs.", "VASP, r²SCAN ΔSCF core-level binding energy from a ground state and a core-hole run, 2 runs (32 atoms): 2.8 min (3×3×3 k-mesh) and 8.5 min (4×4×4 k-mesh, spin-polarised) on 16 vCPUs.", "Together these used 3.6 vCPU-hours.", "Its runs, timed or not, include those on its reference."]}}